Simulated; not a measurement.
{"formula": "ZrO2", "space_group": "Pca2_1", "property": "a dopant's or impurity's charge states, levels and formation energy", "of": {"defect": "Ge on Zr's site"}, "series": ["Guests on Zr's site in ZrO2 (Pca2_1)", "Ge on Zr's site in different crystals"], "results": {"r²SCAN": {"method": {"name": "r²SCAN supercell at one k-point, searched from several starting structures in PBEsol, with more supplied afterwards, corrected for its size, and set against HSE06's band edges, with the energies of the states that are stable or nearly so from a larger supercell of 192 atoms", "program": "VASP 6.6.1 for the supercells and the alignment of the band edges, and our DFT code for the host's permittivities, gap in HSE06 and competing phases, with our own scripts for the search, the relaxations and the size correction", "known_error": "As it's run here, against 16 measured levels of s and p elements on a site (12 in Si or Ge), this method was 0.09 eV off on average, or 7% of the gap (34% at worst), where guessing mid-gap is 31% off. That passed our mark. It gave no value for 2 more. The tests of the method as it's run here weren't blind: the calculation, and our rules for which values count, were refined after results on those cases had been seen, though nothing was fitted to them. Localised holes have come out as much as 0.8 eV too deep, which for Zn in Ga₂O₃ was 108% of the measured depth. Formation energies were checked only for 8 interstitial 3d metals in Si, and were 0.43 eV (16%) from measured ones on average, and mostly too low.", "formation_energies": "They are VASP's, all lowered by 0.03 eV, which is our DFT code's difference from it on single points at a charge of 0, each with its own elements. That is because VASP's PAW files here are lighter."}, "values": {"host_band_gap_in_HSE06_eV": 5.5, "stable_charges": [2, 1, 0, -2], "further_charges_may_be_stable": true, "transition_levels": [{"charges": "+2/+1", "rests_on": "the carrier's orbital in the distorted cell without it, which avoids self-interaction", "above_valence_band_eV": 0.87, "below_conduction_band_eV": 4.63}, {"charges": "+1/0", "rests_on": "the carrier's orbital in the distorted cell without it, which avoids self-interaction", "above_valence_band_eV": 0.9, "below_conduction_band_eV": 4.6, "kind": "hole localised at the defect"}, {"charges": "0/-2", "above_valence_band_eV": 3.81, "below_conduction_band_eV": 1.69}], "formation_energy_with_fermi_level_at_valence_band_top_eV": {"+2": -0.25, "+1": 0.62, "0": 1.52, "-1": 5.58, "-2": 9.13}, "formation_energy_with_fermi_level_in_mid_gap_eV": 1.52, "growth_for_these_energies": {"favours_the_defect": "most", "chemical_potentials_from_elements_at_0_K_eV": {"Ge": -3.56, "Zr": -8.99}, "in_equilibrium_with": ["solid Zr₃GeO₈ (structure from our own calculations)"]}, "unpaired_electrons": {"+2": 0, "+1": 1, "0": 0, "-2": 0}, "capture_of_a_carrier": {"charge_before": -2, "captures": "hole", "zero_phonon_line_eV": 3.55, "relaxation_energy_eV": 1.21, "mean_phonon_energy_meV": 59, "huang_rhys_factor": 20.5, "classical_barrier_to_nonradiative_capture_eV": 1.13, "emission_peak_if_radiative_eV": 2.34, "emission_width_at_300_K_eV": 0.7}}, "bader_charges": {"method": "Bader's partition of r²SCAN's density in our DFT code, on VASP's structures and spins, in units of e. They are usually much smaller than formal charges.", "by_the_cell's_charge": {"+2": {"guest": 2.54, "atom_that_it_replaces": 2.69, "nearest_neighbours": [{"element": "O", "count": 6, "mean_charge": -1.23, "in_the_perfect_crystal": -1.35}]}, "0": {"guest": 2.49, "atom_that_it_replaces": 2.69, "nearest_neighbours": [{"element": "O", "count": 6, "mean_charge": -1.33, "in_the_perfect_crystal": -1.35}]}, "−2": {"guest": 1.42, "atom_that_it_replaces": 2.69, "nearest_neighbours": [{"element": "O", "count": 4, "mean_charge": -1.32, "in_the_perfect_crystal": -1.34}]}, "−4": {"guest": 0.63, "atom_that_it_replaces": 2.69, "nearest_neighbours": [{"element": "O", "count": 2, "mean_charge": -1.33, "in_the_perfect_crystal": -1.34}]}, "−6": {"guest": -0.39, "atom_that_it_replaces": 2.69, "nearest_neighbours": [{"element": "O", "count": 2, "mean_charge": -1.33, "in_the_perfect_crystal": -1.34}]}}}, "second_code": {"method": "Our DFT code repeated the stable states in r²SCAN as single points on VASP's structures and spins, with its own PAW files and its own energies of the elements. It then searched each for a lower electronic state, with the spin free and the atoms held. The structures, the band edges, any change in a larger supercell and any hydrogen-like estimate are taken from the first calculation, so those aren't checked. For a localised carrier only the closed shell at its structure was repeated, since its energy is taken from that.", "levels_above_valence_band": {"(+2/+1)": {"VASP_eV": 0.87, "dft_eV": 0.93, "difference_as_percent_of_the_gap": 1.1}, "(+1/0)": {"VASP_eV": 0.9, "dft_eV": 0.9, "difference_as_percent_of_the_gap": 0.1}, "(0/−2)": {"VASP_eV": 3.81, "dft_eV": 3.83, "difference_as_percent_of_the_gap": 0.3}}, "formation_energy_from_the_elements_in_mid_gap": {"VASP_eV": 6.99, "dft_eV": 6.95, "difference_as_percent": -0.5}, "search_by_charge": {"+2": "It found no state more than 0.05 eV lower.", "0": "It found no state more than 0.05 eV lower.", "−2": "It found no state more than 0.05 eV lower.", "−4": "It found no state more than 0.05 eV lower.", "−6": "It found no state more than 0.05 eV lower."}}, "g0w0": {"method": "Our DFT code ran G₀W₀ from r²SCAN, without spin–orbit coupling, on the host's own cell, with a k-mesh of 3×3×3, and on the defect's closed shells, with the supercell's 96 sites and one k-point. A closed shell's quasiparticle gives the level with the atoms held, and our own code corrects that for the cell's size, taking its charge as a point. VASP's energy of the relaxation that follows is added where an electron leaves, and subtracted where one arrives. A level that takes several electrons at once is the mean of its steps. These levels weren't converged in the cell's size or checked against measurements, and a d or f level can depend strongly on the functional from which G₀W₀ starts.", "host's_gap_eV": 5.74, "levels": {"(0/−2)": {"r²SCAN's_level_as_percent_of_HSE06's_gap": 69, "G₀W₀'s_level_above_its_valence_band_eV": 3.96, "as_percent_of_its_gap": 69, "steps": [{"from_charge": 0, "to_charge": -1, "G₀W₀'s_level_with_the_atoms_held_eV": 5.69, "r²SCAN's_relaxation_energy_eV": 1.26, "change_in_a_larger_supercell_eV": -0.01}, {"from_charge": -2, "to_charge": -1, "G₀W₀'s_level_with_the_atoms_held_eV": 2.31, "r²SCAN's_relaxation_energy_eV": 1.21, "change_in_a_larger_supercell_eV": -0.01}]}}}}, "HSE06": {"method": {"name": "HSE06 supercell at one k-point, with the atoms relaxed from where r²SCAN left them after a search in PBEsol, and from the structures that were supplied afterwards, and corrected for its size, with r²SCAN's changes of energy in a larger supercell of 192 atoms", "program": "Our DFT code, after the semilocal runs in VASP 6.6.1, with our own scripts for the search, the relaxations and the size correction", "known_error": "As it's run here, against 18 measured levels of s and p elements on a site (13 in Si or Ge), this method was 0.08 eV off on average, or 9% of the gap (36% at worst), and mostly too high, where guessing mid-gap is 32% off. That passed our mark. The tests of the method as it's run here weren't blind: the calculation, and our rules for which values count, were refined after results on those cases had been seen, though nothing was fitted to them. It usually binds a localised hole less deeply than the study in r²SCAN does."}, "values": {"host_band_gap_eV": 5.53, "stable_charges": null, "transition_levels": [{"charges": "+2/0", "above_valence_band_eV": 1.01, "below_conduction_band_eV": 4.52}, {"charges": "0/-2", "above_valence_band_eV": 3.84, "below_conduction_band_eV": 1.68}, {"charges": "-2/-6", "above_valence_band_eV": null, "below_conduction_band_eV": null}]}}, "DD-RSH-CAM": {"method": {"name": "DD-RSH-CAM supercell at one k-point, with the atoms relaxed from where r²SCAN left them after a search in PBEsol, and from the structures that were supplied afterwards, and corrected for its size, with r²SCAN's changes of energy in a larger supercell of 192 atoms", "program": "Our DFT code, after the semilocal runs in VASP 6.6.1, with our own scripts for the search, the relaxations and the size correction", "known_error": "As it's run here, against 16 measured levels of s and p elements on a site (13 in Si or Ge), this method was 0.10 eV off on average, or 10% of the gap (42% at worst), and mostly too high, where guessing mid-gap is 31% off. That passed our mark. It gave no value for 2 more. The tests of the method as it's run here weren't blind: the calculation, and our rules for which values count, were refined after results on those cases had been seen, though nothing was fitted to them. Localised holes have come out over 1 eV too deep, which for Li in MgO is over 150% of the measured depth."}, "values": {"host_band_gap_eV": 6.48, "stable_charges": null, "transition_levels": [{"charges": "+2/0", "above_valence_band_eV": 1.65, "below_conduction_band_eV": 4.83}, {"charges": "0/-2", "above_valence_band_eV": 4.55, "below_conduction_band_eV": 1.93}, {"charges": "-2/-6", "above_valence_band_eV": null, "below_conduction_band_eV": null}]}}}, "formation_energy_from_the_elements_in_mid_gap": {"about": "The guest comes from its element at 0 K, and any atom that it replaces returns to its own, so no compound limits their chemical potentials. The Fermi level is in the middle of HSE06's gap, and each method has its own lowest charge there. The elements have r²SCAN's structures and magnetic orders in each method, but for weak moments and moves worth under 0.05 eV, and any change that r²SCAN found in a larger supercell is added in each. Unless it's noted otherwise, the r²SCAN and rev-vdW-DF2 values are VASP's, shifted by our DFT code's difference from it on single points in r²SCAN. The HSE06 value comes from the same code and supercells as its levels, with no dispersion forces. The rev-vdW-DF2 value comes from single points in VASP on r²SCAN's structures and spins, at each charge within 0.5 eV of the lowest in r²SCAN. HSE06's and rev-vdW-DF2's formation energies haven't been checked against measurements. HSE06's value rests on elemental Zr, and a hybrid is poorly suited to a metal with partly filled d bands.", "r²SCAN": {"program": "VASP, shifted towards our DFT code", "charge": 0, "energy_eV": 6.95}, "HSE06": {"program": "our DFT code", "charge": 0, "energy_eV": 6.86, "by_charge_with_fermi_level_at_valence_band_top_eV": {"+2": 4.84, "0": 6.86, "−2": 14.54}}, "rev-vdW-DF2": {"program": "VASP, shifted towards our DFT code", "charge": 0, "energy_eV": 6.64}, "agreement": {"on_the_sign": "they agree", "spread_eV": 0.31, "spread_as_percent_of_the_mean_size": 5}}, "explaining_quantities": {"about": "These are for the first supercell, and the charges that came out stable, except those whose energy is only an estimate. Each functional relaxes from the last one's structure, and stops once it's predicted to gain under 8 meV more (16 in r²SCAN, after its first step), so distances may be a few hundredths of an Å off its own minimum, or still the last one's. One k-point can split bonds that should be equal, by as much as 6% for a soft centre in a narrow gap, and so a splitting of that size doesn't show a real distortion. A guest's move off its site may be false too. Orbitals are Kohn–Sham ones at the supercell's one k-point, which misses the band edges, and count from that functional's own valence-band top with no correction for the cell's charge, so they aren't transition levels. The nearest atoms needn't all be bonded.", "host_band_edges_on_r²SCAN's_structure_with_the_mean_potentials_aligned": {"r²SCAN": {"valence_band_top_eV": 0.0, "conduction_band_bottom_eV": 4.39}, "HSE06": {"valence_band_top_eV": -0.73, "conduction_band_bottom_eV": 4.77}}, "host_static_permittivity_in_r²SCAN_principal_values": [21.9, 27.6, 28.1], "r²SCAN": {"moments_and_shares": "within VASP's atomic spheres", "nearest_atoms_of_the_replaced_atom_Å": {"O": [2.04, 2.13, 2.14, 2.16, 2.16, 2.26, 2.26]}, "by_charge": {"+2": {"nearest_atoms_Å": {"O": [1.84, 1.86, 1.92, 1.94, 1.95, 2.04, 2.75]}, "guest_off_its_site_Å": 0.39, "largest_move_of_a_host_atom_Å": 1.45, "the_cell's_moment_μB": 0, "highest_filled_orbital": {"eV": -0.11, "percent_on_the_guest": 0}, "lowest_empty_orbital": {"eV": 3.75, "percent_on_the_guest": 1}}, "+1": {"nearest_atoms_Å": {"O": [1.9, 1.9, 1.91, 1.93, 1.96, 1.97, 2.89]}, "guest_off_its_site_Å": 0.34, "largest_move_of_a_host_atom_Å": 0.41, "percent_of_the_trapped_carrier_on_the_guest": 0}, "0": {"nearest_atoms_Å": {"O": [1.87, 1.89, 1.95, 1.96, 1.96, 2.15, 2.87]}, "guest_off_its_site_Å": 0.25, "largest_move_of_a_host_atom_Å": 0.36, "the_cell's_moment_μB": 0, "highest_filled_orbital": {"eV": -0.06, "percent_on_the_guest": 0}, "lowest_empty_orbital": {"eV": 4.3, "percent_on_the_guest": 18}}, "-2": {"nearest_atoms_Å": {"O": [2.0, 2.1, 2.16, 2.35, 2.48, 2.61, 2.64]}, "guest_off_its_site_Å": 0.23, "largest_move_of_a_host_atom_Å": 0.3, "the_cell's_moment_μB": 0, "highest_filled_orbital": {"eV": 1.98, "percent_on_the_guest": 39}, "lowest_empty_orbital": {"eV": 4.45, "percent_on_the_guest": 0}}, "-4": {"is_settled": false, "nearest_atoms_Å": {"O": [1.91, 1.98, 2.73, 2.73, 2.74, 2.97, 2.97]}, "guest_off_its_site_Å": 0.73, "largest_move_of_a_host_atom_Å": 1.13, "the_cell's_moment_μB": 0, "highest_filled_orbital": {"eV": 3.58, "percent_on_the_guest": 32}, "lowest_empty_orbital": {"eV": 4.43, "percent_on_the_guest": 0}}, "-6": {"is_settled": false, "no_atom_moved_in_this_functional": true, "nearest_atoms_Å": {"O": [2.18, 2.24, 2.87, 2.89], "Zr": [2.83, 2.91, 2.91]}, "guest_off_its_site_Å": 0.98, "largest_move_of_a_host_atom_Å": 1.39, "the_cell's_moment_μB": 0, "highest_filled_orbital": {"eV": 3.05, "percent_on_the_guest": 40}, "lowest_empty_orbital": {"eV": 4.34, "percent_on_the_guest": 1}}}}, "HSE06": {"moments_and_shares": "Hirshfeld's and Voronoi's, in our DFT code", "nearest_atoms_of_the_replaced_atom_Å": {"O": [2.04, 2.13, 2.13, 2.15, 2.16, 2.26, 2.29]}, "by_charge": {"+2": {"is_settled": false, "nearest_atoms_Å": {"O": [1.85, 1.93, 1.94, 1.96, 2.05, 2.74]}, "guest_off_its_site_Å": 0.38, "largest_move_of_a_host_atom_Å": 1.46, "the_cell's_moment_μB": 0, "highest_filled_orbital": {"eV": -0.12, "percent_on_the_guest": 0}, "lowest_empty_orbital": {"eV": 5.36, "percent_on_the_guest": 1}}, "0": {"is_settled": false, "nearest_atoms_Å": {"O": [1.85, 1.88, 1.93, 1.94, 1.96, 2.17, 2.94]}, "guest_off_its_site_Å": 0.25, "largest_move_of_a_host_atom_Å": 0.41, "the_cell's_moment_μB": 0, "highest_filled_orbital": {"eV": -0.08, "percent_on_the_guest": 0}, "lowest_empty_orbital": {"eV": 5.52, "percent_on_the_guest": 8}}, "-2": {"is_settled": false, "nearest_atoms_Å": {"O": [1.99, 2.07, 2.15, 2.42, 2.52, 2.66, 2.71]}, "guest_off_its_site_Å": 0.27, "largest_move_of_a_host_atom_Å": 0.33, "the_cell's_moment_μB": 0, "highest_filled_orbital": {"eV": 2.2, "percent_on_the_guest": 37}, "lowest_empty_orbital": {"eV": 5.59, "percent_on_the_guest": 0}}, "-6": {"is_settled": false, "nearest_atoms_Å": {"O": [2.14, 2.26, 2.9, 2.9], "Zr": [2.82, 2.9, 2.91]}, "guest_off_its_site_Å": 0.98, "largest_move_of_a_host_atom_Å": 1.35, "the_cell's_moment_μB": 0, "highest_filled_orbital": {"eV": 3.55, "percent_on_the_guest": 42}, "lowest_empty_orbital": {"eV": 5.42, "percent_on_the_guest": 3}}}}, "DD-RSH-CAM": {"moments_and_shares": "Hirshfeld's and Voronoi's, in our DFT code", "nearest_atoms_of_the_replaced_atom_Å": {"O": [2.04, 2.12, 2.12, 2.13, 2.17, 2.26, 2.32]}, "by_charge": {"+2": {"is_settled": false, "nearest_atoms_Å": {"O": [1.81, 1.85, 1.92, 1.94, 1.94, 2.05, 2.74]}, "guest_off_its_site_Å": 0.36, "largest_move_of_a_host_atom_Å": 1.43, "the_cell's_moment_μB": 0, "highest_filled_orbital": {"eV": -0.11, "percent_on_the_guest": 0}, "lowest_empty_orbital": {"eV": 6.35, "percent_on_the_guest": 1}}, "0": {"is_settled": false, "nearest_atoms_Å": {"O": [1.84, 1.87, 1.9, 1.92, 1.97, 2.19, 2.99]}, "guest_off_its_site_Å": 0.24, "largest_move_of_a_host_atom_Å": 0.43, "the_cell's_moment_μB": 0, "highest_filled_orbital": {"eV": -0.07, "percent_on_the_guest": 0}, "lowest_empty_orbital": {"eV": 6.53, "percent_on_the_guest": 2}}, "-2": {"is_settled": false, "nearest_atoms_Å": {"O": [1.93, 1.99, 2.1, 2.51, 2.58, 2.7, 2.81]}, "guest_off_its_site_Å": 0.33, "largest_move_of_a_host_atom_Å": 0.37, "the_cell's_moment_μB": 0, "highest_filled_orbital": {"eV": 2.69, "percent_on_the_guest": 42}, "lowest_empty_orbital": {"eV": 6.54, "percent_on_the_guest": 0}}, "-6": {"is_settled": false, "nearest_atoms_Å": {"O": [2.07, 2.31, 2.9, 2.91], "Zr": [2.82, 2.9, 2.91]}, "guest_off_its_site_Å": 0.98, "largest_move_of_a_host_atom_Å": 1.31, "the_cell's_moment_μB": 0, "highest_filled_orbital": {"eV": 3.95, "percent_on_the_guest": 42}, "lowest_empty_orbital": {"eV": 6.35, "percent_on_the_guest": 3}}}}}, "structure": {"host": {"relaxed_in": "r²SCAN", "relaxed_by": "our DFT code", "cell": {"a": 5.286, "b": 5.072, "c": 5.097}, "sites": [["Zr", "4a", 0.0306, 0.2335, 0], ["O", "4a", 0.1342, 0.4323, 0.3583], ["O", "4a", 0.2294, 0.9637, 0.7512]], "starting_structure": "a calculated one from the Materials Project"}, "defect_in_r²SCAN": {"supercell_vectors_Å": [[10.572, 0.0, 0.0], [5.286, -10.144, 0.0], [5.286, 0.0, -10.195]], "the_16_nearest_atoms_from_the_guest_by_charge_Å": {"+2": [["O", 0.49, 0.79, 1.59], ["O", -0.91, 1.4, -0.81], ["O", -0.36, -1.08, -1.56], ["O", 1.58, 0.62, -0.94], ["O", -1.36, -1.09, 0.89], ["O", 1.19, -1.48, 0.75], ["O", -1.81, -1.31, -1.6], ["O", -2.18, 1.52, 1.6], ["Zr", 2.32, -0.25, 2.23], ["Zr", -0.37, -2.55, 2.17], ["Zr", -0.41, 2.52, 2.28], ["Zr", 2.57, 2.43, -0.29], ["Zr", 2.29, -0.15, -2.84], ["Zr", -2.72, 2.42, -0.26], ["O", 0.53, 0.8, -3.59], ["Zr", -0.38, 2.43, -2.82]], "+1": [["O", -0.99, 1.34, -0.9], ["O", 0.31, 1.03, 1.57], ["O", -1.44, -0.92, 0.86], ["O", 0.61, -1.2, -1.39], ["O", 1.44, 1.03, -0.84], ["O", 1.1, -1.26, 1.05], ["O", -2.05, -1.18, -1.66], ["Zr", 2.15, 0.06, 2.36], ["Zr", -0.53, -2.32, 2.28], ["O", -2.32, 1.76, 1.62], ["Zr", 2.41, -2.38, -0.21], ["Zr", 2.02, 0.03, -2.75], ["Zr", -0.61, -2.32, -2.75], ["Zr", -0.54, 2.75, 2.35], ["Zr", 2.41, 2.77, -0.2], ["O", -1.14, -3.4, -0.98]], "0": [["O", -1.0, 1.35, -0.82], ["O", 0.39, 0.9, 1.62], ["O", -1.38, -1.02, 0.93], ["O", 0.64, -1.29, -1.32], ["O", 1.58, 0.87, -0.78], ["O", 1.15, -1.42, 1.13], ["O", -1.99, -1.34, -1.58], ["O", -2.25, 1.6, 1.71], ["Zr", 2.2, -0.11, 2.42], ["Zr", 2.1, -0.11, -2.65], ["Zr", -0.45, -2.44, 2.33], ["Zr", 2.46, -2.51, -0.11], ["Zr", -0.47, 2.6, 2.43], ["Zr", 2.48, 2.6, -0.13], ["O", 0.39, 0.89, -3.46], ["Zr", -0.52, -2.47, -2.66]], "-2": [["O", -0.87, 1.63, -0.76], ["O", 0.56, 0.81, 1.86], ["O", 1.81, 0.83, -0.84], ["O", -1.52, -1.27, 1.27], ["O", 1.29, -1.68, 1.29], ["O", 1.22, -1.79, -1.46], ["O", -1.73, -1.38, -1.45], ["O", -2.11, 1.49, 1.78], ["Zr", 2.28, -0.24, 2.47], ["Zr", 2.28, -0.25, -2.6], ["O", 0.53, 0.79, -3.35], ["Zr", -0.36, 2.5, 2.49], ["Zr", -0.34, -2.55, 2.45], ["Zr", -0.33, 2.48, -2.6], ["Zr", 2.63, 2.48, -0.07], ["Zr", -2.65, 2.49, -0.07]], "-4, not settled": [["O", -1.14, 1.13, -1.04], ["O", 1.63, 0.38, -1.07], ["O", -1.73, -1.76, 1.17], ["O", 0.18, -0.05, 2.73], ["O", 1.14, -2.17, 1.23], ["O", 1.08, -2.27, -1.58], ["O", -2.25, 1.0, 1.66], ["Zr", -0.43, 1.89, 2.38], ["Zr", 2.34, 1.99, -0.06], ["O", -1.93, -1.83, -1.56], ["Zr", 2.08, -0.77, 2.47], ["O", 0.81, 3.05, -1.39], ["Zr", -0.52, 2.05, -2.75], ["Zr", -2.82, 2.05, -0.19], ["O", 1.08, 3.13, 1.2], ["O", 2.88, 0.99, 1.77]], "-6, not settled": [["O", -0.17, -0.26, 2.15], ["O", 1.28, 0.66, -1.71], ["Zr", 2.2, 1.77, -0.19], ["O", -1.89, -1.92, 0.98], ["O", 0.95, -2.53, 1.03], ["Zr", -0.58, 1.77, 2.23], ["Zr", 1.82, -0.87, 2.1], ["O", 0.92, -2.33, -1.74], ["O", -2.09, 0.97, -2.08], ["O", -2.5, 0.9, 1.64], ["Zr", -0.36, 1.78, -2.72], ["Zr", -2.75, 1.77, -0.27], ["O", 0.99, 2.99, 1.02], ["O", 2.85, 0.87, 1.59], ["O", -2.02, -2.04, -1.83], ["O", 0.73, 3.06, -1.53]]}}}, "notes": {"on all the methods": ["Charges from +2 to −6 were calculated, in a supercell of 96 atoms whose images lie 10.6 Å apart. There, at one mean-value k-point, away from Γ, VASP relaxed 88 defect structures with PBEsol, and then, with r²SCAN, the best at each charge that the defect held. A relaxation stops, often at its first step in the second functional, once it is predicted to gain under 4 meV more in the first or 8 meV in the second (16 after its first step), and that gain is counted. One that runs out of steps may have up to 50 meV left. The size correction (after Kumagai and Oba) uses a static permittivity of 22 to 28 by axis. Of the structures in PBEsol, 36 began from random distortions, at charges of +2, +1, 0, −1 and −2, and 19 of these came to no usable end. Where PBEsol left other forms near the best there, the lowest few were relaxed in r²SCAN too. Last, six in PBEsol began from the best structure of a nearby charge. That stage found no clearly lower state that is counted. After all that, four more structures were supplied, since other runs of ours suggested a lower state or a further stable charge. At −3, −4 and −6 there were three that we had relaxed from the same defect's structure in a like crystal. At −5 there was one that we had relaxed from the structure that was supplied at the next charge. Each was relaxed in r²SCAN in the first supercell and, if it was sound there, in the larger one, which decides. At −3, −4, −5 and −6 it gave the only state that the defect holds by itself in r²SCAN. This study's search in PBEsol hadn't reached −3, −4, −5 and −6.", "An electron that might trap itself beside it wasn't sought.", "This Ge has no valence electron left to give once the defect's charge is 0, so at +2 the further holes are on the host's atoms.", "Only the nearest neighbours are listed, so longer bonds may be left out.", "Every value leaves out spin–orbit coupling, which in r²SCAN hardly changes the host's gap.", "The host was relaxed with its symmetry kept. On a coarser k-mesh that both codes took, VASP's gap with the supercell's PAW files differs from our DFT code's in HSE06 by +0.004 eV (+0.1%), and in DD-RSH-CAM by +0.013 eV (+0.2%).", "DD-RSH-CAM's share of exact exchange comes from the electronic permittivity in r²SCAN, and wasn't made self-consistent. Fitted to the screening in the random-phase approximation on r²SCAN's bands, its inverse range is 1.49 Å⁻¹.", "The search can still miss a lower structure. In 91 settled defects of a random sample, twelve further random starting structures at each charge that they held lowered the least energy at some Fermi level by over 0.1 eV in 11, in r²SCAN's first supercell. The median of those falls was 0.4 eV (17% of the gap), and the largest 1.9 eV. Counting unstable charges too, 27 of 424 states fell by over 0.1 eV. This record's values include no such further random structures.", "To scale any error here, 0.1 eV is 1.8% of this crystal's gap in HSE06. The tests and other runs of ours that the methods' notes cite mostly used earlier builds of the programs."], "on r²SCAN": ["Aligned by the mean electrostatic potential, HSE06's valence-band top lies 0.73 eV below r²SCAN's, and its conduction-band bottom 0.38 eV above r²SCAN's, whose gap is 4.39 eV with the supercell's settings. Unless it is said below, a deep level stays put while those edges move, so its depth changes by that edge's shift.", "With r²SCAN, VASP also relaxed the states that are stable or nearly so in a larger supercell, of 192 atoms whose images lie 14.4 Å apart, and corrected them likewise. That changed their energies by +0.05 eV at +2, +0.02 eV at +1, +0.02 eV at +1 with the hole trapped, +0.02 eV at 0, 0.00 eV at −1, −0.01 eV at −2, −0.06 eV at −3, −0.05 eV at −4, −0.02 eV at −5 and −0.47 eV at −6. The results include those changes, while the structures and the relaxation that follows a capture are the first cell's. Any other charge takes the change of the nearest one that was repeated without a trapped carrier. Counting from the valence-band top, the first cell alone gave (+2/+1) at 0.90 eV; (+1/0) at 0.90 eV; (0/−2) at 3.82 eV; (−2/−4) at 5.21 eV; (−4/−6) at 5.43 eV. Not all of that is settled. A still larger cell might move (−4/−6) by up to as much again, either way.", "At the level (+1/0) the hole is localised on a single O (one with 1 Ge and 2 Zr neighbours). Its energy is taken from the orbital that it empties, in the distorted cell with that orbital filled, since r²SCAN would spread it out, and moves with the valence-band top from r²SCAN to HSE06. The level (0/−2) takes more than one electron at once (negative U), and there the charge −1 lies 0.25 eV higher.", "At a charge of 0, it has 6 O at 1.87 to 2.15 Å, where Zr had 7 O at 2.04 to 2.27 Å (of which 1 O is now 2.87 Å away), and lies 0.3 Å off the site. At a charge of +2, it has 6 O at 1.84 to 2.04 Å, where Zr had 7 O at 2.04 to 2.27 Å (of which 1 O is now 2.75 Å away), and lies 0.4 Å off the site, and one O atom has moved 1.5 Å off its site, and two O have formed a bond of 1.47 Å. At a charge of −2, it has 4 O at 2.00 to 2.35 Å, where Zr had 7 O at 2.04 to 2.27 Å (of which 3 O are now 2.48 to 2.64 Å away). At a charge of −4, it has 2 O at 1.91 to 1.98 Å, where Zr had 7 O at 2.04 to 2.27 Å (of which 5 O are now 2.73 to 3.08 Å away), and lies 0.7 Å off the site, and one O atom has moved 1.1 Å away from the defect's site. At a charge of −6, it has 2 O at 2.18 to 2.24 Å, where Zr had 7 O at 2.04 to 2.27 Å (of which 5 O are now 2.87 to 3.40 Å away), and lies 1.0 Å off the site, and one O atom has moved 1.4 Å away from the defect's site. At a charge of +1 the defect has the localised hole. 68% of its orbital is on one O, with 20% in all on two more O nearby. The first O's bond to Ge, of 1.87 Å, lengthens by 0.03 Å, and its 2 bonds to Zr, of 2.25 Å, lengthen by between 0.17 and 0.26 Å. Another bond of 2.15 Å, between one Ge and one O, shortens by 0.18 Å.", "At a charge of −2 the defect can capture a hole from the valence-band top, which frees 3.55 eV. The atoms then move, by 2.1 amu^½ Å in mass-weighted distance, and give 1.21 eV to phonons, so the emission peaks at 2.34 eV. Of that relaxation, 0.29 eV is the correction for the cell's size, mostly for the ions' polarisation beyond it. The motion and its forces are only those within the cell. By the forces that set off that motion, the phonons' mean energy is 59 meV, and so the Huang–Rhys factor is 21. That makes the band 0.63 eV wide at half its height in the cold, and 0.70 eV at 300 K. The two states' parabolas cross 1.1 eV up, which is the classical barrier to capture without light. Any error in HSE06's gap passes into these energies. This capture is at the level (−1/−2), 3.55 eV above the valence-band top and 1.94 eV below the conduction-band bottom. That isn't among the levels above, since the state at a charge of −1 misses being stable by 0.25 eV where it comes nearest. In that state, with one unpaired electron and 45% of the atoms' spin on one Ge, it has 5 O at 1.90 to 2.31 Å, where Zr had 7 O at 2.04 to 2.27 Å (of which 2 O are now 2.58 to 2.74 Å away), and lies 0.3 Å off the site. Stiff modes rule the phonons' mean energy, so the Huang–Rhys factor is a lower bound. The hole is taken from its band's edge, though by this method it first traps itself in this crystal, by 0.52 eV, which would lower the zero-phonon line by as much. In our tests of an earlier version of this method in GaN, emission peaks were 0.15 to 0.9 eV too low, or 4 to 26% of its gap.", "At a charge of −6 the correction for the cell's size is 2.8 eV. It takes the charge as a point, and hasn't been tested here at so high a charge, so what rests on that state is less sure than usual. The study stops at a charge of −6, though the defect may have room for more electrons. So a level may be missing, and the formation energy too high where the Fermi level is high.", "At a charge of −4, but for the move of the conduction-band bottom to HSE06's, electrons are bound hardly more deeply than in the perfect crystal, if at all, and may lie on the host. So that charge isn't counted. At a charge of −6, but for the move of the conduction-band bottom to HSE06's, electrons are bound hardly more deeply than in the perfect crystal, if at all, and may lie on the host. So that charge isn't counted. By this method a hole also traps itself in the perfect crystal, by 0.52 eV, so no more than the rest of its depth binds it to the defect. Whether a charge more negative than −2 is stable isn't known, since that turns on an energy that this method can't give.", "These numbers aren't settled, and are only for information. With the Fermi level at the valence-band top, the formation energy came out at 14.49 eV at a charge of −3, 19.52 eV at −4, 25.14 eV at −5 and 29.95 eV at −6. Counted from the valence-band top, the runs put the level (−2/−4) at 5.19 eV and the level (−4/−6) at 5.21 eV.", "O₂ is taken as no richer than at 1000 K and 1 bar, and all else is at 0 K. With the Fermi level less than 0.12 eV above the valence-band top, or less than 0.93 eV below the conduction-band bottom, its energy is below zero, so it would form until it had pushed the Fermi level back.", "By this method, but for the move of the valence-band top to HSE06's, the last hole at a charge of +2 is bound hardly more deeply, if at all, than one that traps itself in the perfect crystal, which gains 0.52 eV with its self-interaction avoided. So it may belong or pass to the host, and that charge may not be stable. The charge +1 is stable by only 0.01 eV, which is within this method's error, so it may not be stable at all. HSE06 often makes so wide a gap too narrow, by a few tenths of an eV or, in the widest, by over 2 eV, so levels may lie further from one edge or both than is given, and one just inside the true gap may be missed. The edges' error also passes into the formation energies of charged states, and of those with a shallow or localised carrier.", "At a charge of +2, some of the holes are in a bond between the host's own O atoms. In r²SCAN the lowest such bond that we found in the perfect crystal, calculated likewise, has its own level (+2/0) 0.56 eV above the valence-band top. To move two of the defect's holes into one far away would cost 0.66 eV at +2.", "The chemical potentials rest on energies at 0 K in r²SCAN, by our DFT code, of the elements, the host and any competing phases, each relaxed within its symmetry and searched for lower magnetic states in small cells. Those phases were picked from lists of known and predicted crystals by earlier calculations and learned potentials' estimates, so one may have been missed. Unmeasured cells that seem to be only the host with a little of the guest weren't counted.", "The formation energy depends only on the difference between the two chemical potentials, and other pairs may give the same.", "Between the charges +2 and 0 this Ge's Bader charge changes by only 0.05 e, so the carriers that make that difference probably lie mostly on the host's atoms."], "on HSE06": ["Our DFT code then relaxed the perfect cell and ten of the defect's structures in HSE06, on the same lattice. The perfect cell's atoms moved by up to 0.02 Å, which gained 0.05 eV, and the defect's structures were given the same moves beforehand. The valence-band top and the gap of 5.53 eV are HSE06's by our DFT code for the crystal's own cell, whose atoms were relaxed likewise, but on a k-mesh and with its symmetry kept. That widened the gap by 0.03 eV.", "The study in r²SCAN has these doubts. At a charge of −4, but for the move of the conduction-band bottom to HSE06's, electrons are bound hardly more deeply than in the perfect crystal, if at all, and may lie on the host. So that charge isn't counted. At a charge of −6, but for the move of the conduction-band bottom to HSE06's, electrons are bound hardly more deeply than in the perfect crystal, if at all, and may lie on the host. So that charge isn't counted. By this method a hole also traps itself in the perfect crystal, by 0.52 eV, so no more than the rest of its depth binds it to the defect. Whether a charge more negative than −2 is stable isn't known, since that turns on an energy that this method can't give. The hybrid started only from what was supplied, and from that study's structures, so a level beside a charge of −4 and −6 isn't settled here either.", "At each structure's end our DFT code searched for a lower electronic state, with the net spin free. The atoms were held in that search, so it can miss a state that is lower only once they have moved. For the states that count it found none more than 0.03 eV lower.", "Last, this hybrid relaxed the defect straight from each supplied structure. At −3, −4, −5 and −6 that gave the state that counts, whose gain on relaxing is from there.", "With r²SCAN, VASP also relaxed the states that are stable or nearly so in a larger supercell, of 192 atoms whose images lie 14.4 Å apart, and corrected them likewise. That changed their energies by +0.05 eV at +2, +0.02 eV at +1, +0.02 eV at 0, 0.00 eV at −1, −0.01 eV at −2, −0.06 eV at −3, −0.05 eV at −4, −0.02 eV at −5 and −0.47 eV at −6. HSE06 wasn't run in that cell, and its energies at those charges are given the same changes. A still larger cell might move a level by up to as much again, either way. Any other charge takes the change of the nearest one that was repeated without a trapped carrier. Where its own hole is spread and not trapped, that state takes the change of the one without it.", "As the Fermi level rises through the gap, the defect's charge seems to go from +2 to 0, then −2, then −6. (+2/0) lies 1.01 eV above the valence-band top and 4.52 eV below the conduction-band bottom. It takes more than one electron at once (negative U), and there the charge +1 lies 0.30 eV higher. (0/−2) lies 3.84 eV above the valence-band top and 1.68 eV below the conduction-band bottom. It takes more than one electron at once (negative U), and there the charge −1 lies 0.36 eV higher. (−2/−6) isn't settled, and came out 5.25 eV above the valence-band top and 0.28 eV below the conduction-band bottom. It takes more than one electron at once (negative U), and there the charge −3 lies 0.27 eV higher, −4 lies 0.07 eV higher and −5 lies 0.50 eV higher.", "Counting from the valence-band top, the study from r²SCAN's energies, in HSE06's gap of 5.50 eV on r²SCAN's structure, has (+2/+1) at 0.87 eV; (+1/0) at 0.90 eV; (0/−2) at 3.81 eV; (−2/−4) at 5.19 eV; (−4/−6) at 5.21 eV. That study's energy at a charge of +1 isn't plain r²SCAN's, whose self-interaction tends to spread a carrier. The trapped hole's energy is taken from its orbital, as calculated in the same structure without that carrier. Not all of that study's levels are settled.", "At a charge of 0, it has 6 O at 1.85 to 2.17 Å, where Zr had 7 O at 2.04 to 2.29 Å (of which 1 O is now 2.94 Å away). At a charge of −2, it has 4 O at 1.99 to 2.42 Å, where Zr had 7 O at 2.04 to 2.29 Å (of which 3 O are now 2.52 to 2.71 Å away), and lies 0.3 Å off the site. At a charge of −6, it has 2 O at 2.14 to 2.26 Å, where Zr had 7 O at 2.04 to 2.29 Å (of which 5 O are now 2.90 to 3.45 Å away), and lies 1.0 Å off the site, and one O atom has moved 1.3 Å away from the defect's site.", "At a charge of −4 it can rearrange, but the best such structure that was found misses being stable by 0.07 eV where it comes nearest: it has 2 O at 1.91 to 1.99 Å, where Zr had 7 O at 2.04 to 2.29 Å (of which 5 O are now 2.74 to 3.12 Å away), and lies 0.7 Å off the site, and one O atom has moved 1.1 Å away from the defect's site.", "The defect's own relaxation in HSE06 gained 0.06 eV at +2, 0.06 eV at +1, 0.03 eV at 0, 0.04 eV at −1, 0.04 eV at −2, 0.03 eV at −3, 0.03 eV at −4, 0.05 eV at −5 and 0.04 eV at −6. With self-interaction taken out, the study in r²SCAN traps a hole 0.90 eV from the valence-band top, at a charge of +1. Methods can differ by half an eV or more on such a carrier, even on one structure.", "The following capture's numbers are only for information, and aren't settled, since one of its two states isn't counted as stable. At a charge of −2 the defect can capture a hole from the valence-band top, which frees 3.49 eV. The atoms then move, by 2.3 amu^½ Å in mass-weighted distance, and give 1.36 eV to phonons, so the emission peaks at 2.13 eV. Of that relaxation, 0.29 eV is the correction for the cell's size, mostly for the ions' polarisation beyond it. The motion and its forces are only those within the cell. By the forces that set off that motion, the phonons' mean energy is 61 meV, and so the Huang–Rhys factor is 22. That makes the band 0.68 eV wide at half its height in the cold, and 0.74 eV at 300 K. The two states' parabolas cross 0.84 eV up, which is the classical barrier to capture without light. Any error in HSE06's gap passes into these energies. This capture is at the level (−1/−2), 3.49 eV above the valence-band top and 2.04 eV below the conduction-band bottom. That isn't among the levels above, since the state at a charge of −1 misses being stable by 0.36 eV where it comes nearest. In that state, with one unpaired electron and 43% of the atoms' spin on one Ge, it has 5 O at 1.86 to 2.36 Å, where Zr had 7 O at 2.04 to 2.29 Å (of which 2 O are now 2.67 to 2.84 Å away), and lies 0.4 Å off the site.", "That near the conduction-band bottom, and at so high a charge, (−2/−6) may not lie in the gap at all, given the error of the correction for the cell's size. At a charge of −6 the correction for the cell's size is 2.3 eV. It takes the charge as a point, and hasn't been tested here at so high a charge, so what rests on that state is less sure than usual. The study stops at a charge of −6, though the defect may have room for more electrons. So a level may be missing where the Fermi level is high.", "In the study in r²SCAN, but for the move of the valence-band top to HSE06's, the last hole at a charge of +2 is bound hardly more deeply, if at all, than one that traps itself in the perfect crystal, which gains 0.52 eV with its self-interaction avoided. So it may belong or pass to the host, and that charge may not be stable. HSE06 often makes so wide a gap too narrow, by a few tenths of an eV or, in the widest, by over 2 eV, so levels may lie further from one edge or both than is given, and one just inside the true gap may be missed.", "At a charge of +2, some of the holes are in a bond between the host's own O atoms. In HSE06 the lowest such bond that we found in the perfect crystal, calculated likewise, has its own level (+2/0) 0.73 eV above the valence-band top. To move two of the defect's holes into one far away would cost 0.57 eV at +2."], "on DD-RSH-CAM": ["Our DFT code then relaxed the perfect cell and ten of the defect's structures in DD-RSH-CAM, on the same lattice. The perfect cell's atoms moved by up to 0.06 Å, which gained 0.20 eV, and the defect's structures were given the same moves beforehand. The valence-band top and the gap of 6.48 eV are DD-RSH-CAM's by our DFT code for the crystal's own cell, whose atoms were relaxed likewise, but on a k-mesh and with its symmetry kept. That widened the gap by 0.08 eV. DD-RSH-CAM's share of exact exchange falls from 100% at short range to 20% at long range, which is the inverse of the crystal's electronic permittivity, and is half way between at 0.3 Å. Where a band edge is made of d levels whose shell isn't full, DD-RSH-CAM's gap can be far too wide: by 1 to 3 eV in the monoxides from MnO to NiO (Liu et al., 2020, J. Phys.: Condens. Matter 32, 015502). In our tests it is 0.7 eV too wide in TiO₂, whose shell is empty, and in LiCoO₂, whose cobalt has no moment, it is 6.5 eV where HSE06 gives 4.2.", "The study in r²SCAN has these doubts. At a charge of −4, but for the move of the conduction-band bottom to HSE06's, electrons are bound hardly more deeply than in the perfect crystal, if at all, and may lie on the host. So that charge isn't counted. At a charge of −6, but for the move of the conduction-band bottom to HSE06's, electrons are bound hardly more deeply than in the perfect crystal, if at all, and may lie on the host. So that charge isn't counted. By this method a hole also traps itself in the perfect crystal, by 0.52 eV, so no more than the rest of its depth binds it to the defect. Whether a charge more negative than −2 is stable isn't known, since that turns on an energy that this method can't give. The hybrid started only from what was supplied, and from that study's structures, so a level beside a charge of −4 and −6 isn't settled here either.", "At each structure's end our DFT code searched for a lower electronic state, with the net spin free. The atoms were held in that search, so it can miss a state that is lower only once they have moved. For the states that count it found none more than 0.03 eV lower.", "Last, this hybrid relaxed the defect straight from each supplied structure. At −3, −4, −5 and −6 that gave the state that counts, whose gain on relaxing is from there.", "With r²SCAN, VASP also relaxed the states that are stable or nearly so in a larger supercell, of 192 atoms whose images lie 14.4 Å apart, and corrected them likewise. That changed their energies by +0.05 eV at +2, +0.02 eV at +1, +0.02 eV at 0, 0.00 eV at −1, −0.01 eV at −2, −0.06 eV at −3, −0.05 eV at −4, −0.02 eV at −5 and −0.47 eV at −6. DD-RSH-CAM wasn't run in that cell, and its energies at those charges are given the same changes. A still larger cell might move a level by up to as much again, either way. Any other charge takes the change of the nearest one that was repeated without a trapped carrier. Where its own hole is spread and not trapped, that state takes the change of the one without it.", "As the Fermi level rises through the gap, the defect's charge seems to go from +2 to 0, then −2, then −6. (+2/0) lies 1.65 eV above the valence-band top and 4.83 eV below the conduction-band bottom. It takes more than one electron at once, but there the charge +1 lies 0.10 eV higher, so near that a negative U isn't shown. (0/−2) lies 4.55 eV above the valence-band top and 1.93 eV below the conduction-band bottom. It takes more than one electron at once (negative U), and there the charge −1 lies 0.40 eV higher. (−2/−6) isn't settled, and came out 5.85 eV above the valence-band top and 0.62 eV below the conduction-band bottom. It takes more than one electron at once (negative U), and there the charge −3 lies 0.32 eV higher, −4 lies 0.16 eV higher and −5 lies 0.54 eV higher.", "Counting from the valence-band top, the study from r²SCAN's energies, in HSE06's gap of 5.5 eV, has (+2/+1) at 0.87 eV; (+1/0) at 0.90 eV; (0/−2) at 3.81 eV; (−2/−4) at 5.19 eV; (−4/−6) at 5.21 eV. That puts (+2/+1) 4.63 eV, (+1/0) 4.60 eV, (0/−2) 1.69 eV, (−2/−4) 0.31 eV and (−4/−6) 0.28 eV below HSE06's conduction-band bottom. That study's energy at a charge of +1 isn't plain r²SCAN's, whose self-interaction tends to spread a carrier. The trapped hole's energy is taken from its orbital, as calculated in the same structure without that carrier. Not all of that study's levels are settled.", "At a charge of 0, it has 6 O at 1.84 to 2.19 Å, where Zr had 7 O at 2.03 to 2.33 Å (of which 1 O is now 2.99 Å away). At a charge of +2, it has 6 O at 1.81 to 2.05 Å, where Zr had 7 O at 2.03 to 2.33 Å (of which 1 O is now 2.74 Å away), and lies 0.4 Å off the site, and one O atom has moved 1.4 Å off its site, and two O have formed a bond of 1.41 Å. At a charge of −2, it has 3 O at 1.93 to 2.10 Å, where Zr had 7 O at 2.03 to 2.33 Å (of which 4 O are now 2.51 to 2.81 Å away), and lies 0.3 Å off the site. At a charge of −6, it has 2 O at 2.07 to 2.31 Å, where Zr had 7 O at 2.03 to 2.33 Å (of which 5 O are now 2.90 to 3.50 Å away), and lies 1.0 Å off the site, and one O atom has moved 1.3 Å away from the defect's site.", "At a charge of −4 it can rearrange, but the best such structure that was found misses being stable by 0.16 eV where it comes nearest: it has 2 O at 1.89 to 1.97 Å, where Zr had 7 O at 2.03 to 2.33 Å (of which 5 O are now 2.75 to 3.17 Å away), and lies 0.7 Å off the site, and one O atom has moved 1.2 Å away from the defect's site.", "The defect's own relaxation in DD-RSH-CAM gained 0.15 eV at +2, 0.16 eV at +1, 0.06 eV at 0, 0.10 eV at −1, 0.11 eV at −2, 0.11 eV at −3, 0.12 eV at −4, 0.17 eV at −5 and 0.19 eV at −6. With self-interaction taken out, the study in r²SCAN traps a hole 0.90 eV from the valence-band top, at a charge of +1. Methods can differ by half an eV or more on such a carrier, even on one structure.", "The following capture's numbers are only for information, and aren't settled, since one of its two states isn't counted as stable. At a charge of −2 the defect can capture a hole from the valence-band top, which frees 4.15 eV. The atoms then move, by 2.3 amu^½ Å in mass-weighted distance, and give 1.26 eV to phonons, so the emission peaks at 2.89 eV. Of that relaxation, 0.30 eV is the correction for the cell's size, mostly for the ions' polarisation beyond it. The motion and its forces are only those within the cell. By the forces that set off that motion, the phonons' mean energy is 64 meV, and so the Huang–Rhys factor is 20. That makes the band 0.67 eV wide at half its height in the cold, and 0.73 eV at 300 K. The two states' parabolas cross 1.7 eV up, which is the classical barrier to capture without light. Any error in DD-RSH-CAM's gap passes into these energies. This capture is at the level (−1/−2), 4.15 eV above the valence-band top and 2.33 eV below the conduction-band bottom. That isn't among the levels above, since the state at a charge of −1 misses being stable by 0.40 eV where it comes nearest.", "At a charge of −6 the correction for the cell's size is 2.3 eV. It takes the charge as a point, and hasn't been tested here at so high a charge, so what rests on that state is less sure than usual. The study stops at a charge of −6, though the defect may have room for more electrons. So a level may be missing where the Fermi level is high.", "In the study in r²SCAN, but for the move of the valence-band top to HSE06's, the last hole at a charge of +2 is bound hardly more deeply, if at all, than one that traps itself in the perfect crystal, which gains 0.52 eV with its self-interaction avoided. So it may belong or pass to the host, and that charge may not be stable.", "At a charge of +2, some of the holes are in a bond between the host's own O atoms. In DD-RSH-CAM the lowest such bond that we found in the perfect crystal, calculated likewise, has its own level (+2/0) 1.41 eV above the valence-band top. To move two of the defect's holes into one far away would cost 0.48 eV at +2."]}, "run_times": ["HSE06 single point, with a search for lower states, in our DFT code (96 atoms): 512 s on 8 vCPUs (AMD EPYC).", "HSE06 relaxation, with a search for lower states, in our DFT code (96 atoms): 405 s on 8 vCPUs (AMD EPYC).", "HSE06 band edges of the host in our DFT code (12 atoms): 16 s on 16 vCPUs (AMD EPYC).", "HSE06 relaxation of the host's own cell in our DFT code (12 atoms): 37 s on 8 vCPUs (AMD EPYC).", "HSE06 band edges of the host in our DFT code (12 atoms): 73 s on 8 vCPUs (Intel Xeon).", "HSE06 relaxation, with a search for lower states, in our DFT code, 6 runs (96 atoms): 18 to 35 s each on one H200.", "DD-RSH-CAM single point, with a search for lower states, in our DFT code (96 atoms): 825 s on 8 vCPUs (AMD EPYC).", "DD-RSH-CAM relaxation, with a search for lower states, in our DFT code (96 atoms): 855 s on 8 vCPUs (AMD EPYC).", "DD-RSH-CAM band edges of the host in our DFT code (12 atoms): 26 s on 16 vCPUs (AMD EPYC).", "DD-RSH-CAM relaxation of the host's own cell in our DFT code (12 atoms): 79 s on 8 vCPUs (AMD EPYC).", "DD-RSH-CAM band edges of the host in our DFT code (12 atoms): 36 s on 8 vCPUs (AMD EPYC).", "DD-RSH-CAM relaxation, with a search for lower states, in our DFT code, 6 runs (96 atoms): 32 to 55 s each on one H200.", "HSE06 relaxation, with a search for lower states, in our DFT code, 4 runs (96 atoms): 25 to 42 s each on one H100.", "HSE06 single point, with a search for lower states, in our DFT code (96 atoms): 17 s on one H200.", "DD-RSH-CAM relaxation, with a search for lower states, in our DFT code, 4 runs (96 atoms): 35 to 65 s each on one H100.", "DD-RSH-CAM single point, with a search for lower states, in our DFT code (96 atoms): 24 s on one H200.", "HSE06 single point of a reference in our DFT code, 2 runs (2 atoms): 20 to 41 s each on 8 vCPUs (AMD EPYC).", "r²SCAN single point, with a search for lower states, in our DFT code, 7 runs (96 atoms): 47 to 406 s each on 8 vCPUs (AMD EPYC, AMD EPYC 9755, Intel Xeon).", "r²SCAN single point of a reference in our DFT code, 2 runs (2 atoms): 4 to 8 s each on 8 vCPUs (AMD EPYC).", "G₀W₀ of the host in our DFT code (12 atoms): 18 s on 16 vCPUs (AMD EPYC).", "G₀W₀ of a doped supercell in our DFT code, 2 runs (96 atoms): 79 to 312 s each on 16 vCPUs (AMD EPYC, Intel Xeon)."]}